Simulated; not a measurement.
{"formula": "ZnBeSe2", "space_group": "I-42d", "property": "point defect", "of": {"defect": "Zn vacancy"}, "method": {"name": "r²SCAN supercell at one k-point, searched from several starting structures in PBEsol, corrected for its size, and set against HSE06's band edges", "program": "VASP 6.6.1, with our DFT code for the band edges and the permittivity, and pydefect 0.10.1 for the correction", "known_error": "This sort of defect wasn't checked systematically, but donors' levels deeper than 0.1 eV were 0.4 eV from measured ones on average, and anion vacancies' 0.6 eV, and localised holes were up to 0.8 eV too deep; formation energies were 0.5 eV off for Schottky and Frenkel pairs, nearly all in halides, and a like calculation of neutral oxygen vacancies was 0.8 eV off."}, "notes": ["Charges from +4 to −2 were calculated, in a supercell of 48 atoms whose images lie 10.1 Å apart. There, at one mean-value k-point, away from Γ, VASP relaxed 33 defect structures with PBEsol, and then, with r²SCAN, the best at each charge that the defect held. A relaxation stops, often at its first step in the second functional, once it is predicted to gain under 4 meV more in the first or 8 meV in the second, and that gain is counted. One that runs out of steps may have up to 50 meV left. The size correction (after Kumagai and Oba) uses a static permittivity of 8.6 to 8.7 by axis.", "At a charge of 0 or above, the vacancy's holes can bond the anions around it in many ways. So further starting structures brought those anions together, or moved one towards the empty site. The most promising new structures, if any, were also relaxed in r²SCAN, and count where it finds them clearly lower. A still lower one isn't ruled out.", "The remaining notes are on the crystal's structure and ground state.", "The gap in r²SCAN is typically 20 to 30% too narrow, by our tests."], "caution": "Some of these results are doubtful; see the notes after them.", "structure": {"cell": {"a": 5.434, "c": 10.711}, "sites": [["Zn", "4a", 0, 0, 0], ["Be", "4b", 0, 0, 0.5], ["Se", "8d", 0.2815, 0.25, 0.125]], "relaxed_in": "r²SCAN", "starting_structure": "a calculated one, made by putting other elements into a structure from the Materials Project or the Crystallography Open Database and relaxing it with the learned potential PET-OMat"}, "values": {"host_band_gap_eV": 3.61, "stable_charges": null, "transition_levels": [{"charges": "0/-1", "above_valence_band_eV": null, "below_conduction_band_eV": null}, {"charges": "-1/-2", "above_valence_band_eV": 1.26, "below_conduction_band_eV": 2.35}], "formation_energy_with_fermi_level_at_valence_band_top_eV": {"+2": 1.68, "0": null, "-1": 2.55, "-2": 3.81}, "formation_energy_with_fermi_level_in_mid_gap_eV": 0.21, "growth_for_these_energies": {"favours_the_defect": "most", "chemical_potentials_from_elements_at_0_K_eV": {"Zn": -1.7}, "in_equilibrium_with": ["the phases into which the crystal would decompose, in its place", "elemental Se", "solid ZnSe from the Materials Project"]}, "opposite_growth": {"chemical_potentials_from_elements_at_0_K_eV": {"Zn": 0.0}, "in_equilibrium_with": ["the phases into which the crystal would decompose, in its place", "elemental Zn"], "adds_to_formation_energy_eV": 1.7}, "unpaired_electrons": {"-1": 1, "-2": 0}, "capture_of_a_carrier": {"charge_before": -1, "captures": "electron", "zero_phonon_line_eV": 2.35, "relaxation_energy_eV": 0.36, "mean_phonon_energy_meV": 43, "huang_rhys_factor": 8.4, "classical_barrier_to_nonradiative_capture_eV": 2.71, "emission_peak_if_radiative_eV": 1.98, "emission_width_at_300_K_eV": 0.36}}, "ground_state": {"method": "r²SCAN", "program": "our DFT code", "energy_above_hull_meV_per_atom": 10, "magnetic_order": "none"}, "notes_on_the_results": {"notes": ["Aligned by the mean electrostatic potential, HSE06's valence-band top lies 0.34 eV below r²SCAN's, and its conduction-band bottom 0.11 eV above r²SCAN's, whose gap is 3.16 eV with the supercell's settings. Unless it is said below, a deep level stays put while those edges move, so its depth changes by that edge's shift.", "The level (0/−1) isn't given: a further hole may well be held like the one before it, but this method can't show how deeply. At the level (−1/−2) the hole is localised on a single Se (one with 2 Be and 1 Zn neighbours), though it is at the point of spreading. Its energy is taken from the orbital that it empties, in the distorted cell with that orbital filled, since r²SCAN would spread it out, and moves with the valence-band top from r²SCAN to HSE06.", "At a charge of −2, its 4 nearest Se (at first 2.45 Å away) move about 0.1 Å inwards. At a charge of +2, one Se atom nearby moves 2.9 Å, into the empty site, and then has 3 Se at 2.48 to 2.60 Å. At a charge of −1 the defect has the localised hole. 56% of its orbital is on one Se, with 8% on another Se nearby. The first Se's 2 bonds to Be, of 2.19 Å, lengthen by 0.07 Å, and its bond to Zn, of 2.38 Å, lengthens by 0.08 Å. The Se moves 0.19 Å relative to those neighbours.", "These energies put the crystal 10 meV per atom above its competing phases of other formulas, which is within the functional's error, so it is taken as level with them, which narrows the chemical potentials' range or fixes them.", "At a charge of −1 the defect can capture an electron from the conduction-band bottom, which frees 2.35 eV. The atoms then move, by 2.4 amu^½ Å in mass-weighted distance, and give 0.36 eV to phonons, so the emission peaks at 1.98 eV. Of that relaxation, 0.11 eV is the correction for the cell's size, mostly for the ions' polarisation beyond it. The motion and its forces are only those within the cell. By the forces that set off that motion, the phonons' mean energy is 43 meV, and so the Huang–Rhys factor is 8.4. That makes the band 0.29 eV wide at half its height in the cold, and 0.36 eV at 300 K. The two states' parabolas cross 2.7 eV up, which is the classical barrier to capture without light. Any error in HSE06's gap passes into these energies. Stiff modes rule the phonons' mean energy, so the Huang–Rhys factor is a lower bound. In our tests in GaN, this method's emission peaks were 0.15 to 0.9 eV too low.", "These further numbers aren't settled. A state at a charge of 0 isn't counted, since this method can't put a further, loosely held hole on the same footing as the trapped first one. If it is counted, then by r²SCAN's own states, at +4, +3, +2, +1, 0, −1 and −2, without the trapped one, (+2/0) lies 0.36 eV above the valence-band top, and (0/−1) lies 0.65 eV above the valence-band top. A carrier in a wide orbital is counted from its band edge there, and moves with it from r²SCAN to HSE06. The energy of so spread a hole depends on the cell. At its one k-point, the perfect crystal's highest filled level lies 0.16 eV below the valence-band top.", "Whether a charge more positive than 0 is stable isn't known, since that turns on an energy that this method can't give.", "These numbers aren't settled, and are only for information. The charges that came out stable are +2, −1 and −2. With the Fermi level at the valence-band top, the formation energy came out at 2.45 eV or less at a charge of 0. A bound isn't a run's energy, but that of the next charge with a weakly bound carrier added. Counted from the valence-band top, the runs put the level (+2/−1) at 0.29 eV.", "With the Fermi level less than 1.70 eV below the conduction-band bottom its energy is below zero, so it would form until it had pushed the Fermi level back.", "At a charge of +2 it has in effect become Se on Zn's site beside a vacancy of Se. No barrier to that change was calculated, so a plain vacancy may persist, with other levels. Only the nearest neighbours are listed, so longer bonds may be left out. HSE06 often makes so wide a gap too narrow, by a few tenths of an eV or, in the widest, by over 2 eV, so levels may lie further from one edge or both than is given, and one just inside the true gap may be missed. The edges' error also passes into the formation energies of charged states, and of those with a shallow or localised carrier."]}, "run_times": {"this_property": ["Our DFT code, r²SCAN single point (8 atoms, 75 k-points): 7 s on 4 vCPUs (AMD EPYC).", "Our DFT code, HSE06 single point with band energies (8 atoms, 32 k-points, bands at 1 k-point): 26 s on 16 vCPUs (AMD EPYC).", "Our DFT code, r²SCAN single point with band energies (8 atoms, 147 k-points, bands at 4 k-points): 8 s on 4 vCPUs (AMD EPYC).", "Our DFT code, r²SCAN DFPT Γ-point phonons, permittivity and Born charges with their ground state (8 atoms, 75 k-points, further k-points of its own for the field's response): 17 s on 16 vCPUs (AMD EPYC).", "pydefect, finite-size charge corrections, 40 runs: 2 to 5 s each on 4 vCPUs, summing to 1.8 min.", "Its runs, timed or not, include those on the perfect crystal, and any on an element, but not those behind its hull of competing phases."]}}